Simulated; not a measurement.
{"formula": "AgNiCo3O8", "space_group": "C2/m", "property": "refractive index and optical absorption", "method": {"name": "r²SCAN+U by independent particles, moved to HSE06's gap, without excitons, local fields, phonons or spin–orbit coupling", "program": "dft"}, "notes": ["Those differ slightly, which adds to the error of any difference between the runs, and can by itself fail a check.", "HSE06 can hold up moments and open a false gap in a compound that is really a metal, as many with one d electron or a mixed valence are.", "The remaining notes are on the crystal's structure and ground state.", "In our tests on oxides, the gap in r²SCAN with a U missed measured ones by 0.5 eV on average, and was about as often too wide as too narrow.", "r²SCAN+U can choose the wrong magnetic order, or give one to a crystal that really has none.", "With a U, an order of the d orbitals can distort a crystal far more than it really does."], "caution": "Some of these results are doubtful; see the notes after them.", "structure": {"cell": {"a": 9.817, "b": 5.621, "c": 5.834, "beta": 112.4}, "sites": [["Ag", "2a", 0, 0, 0], ["Ni", "2d", 0, 0.5, 0.5], ["Co", "2c", 0, 0, 0.5], ["Co", "4f", 0.25, 0.25, 0.5], ["O", "4i", 0.207, 0, 0.6735], ["O", "4i", 0.2951, 0, 0.3291], ["O", "8j", 0.0451, 0.2398, 0.3141]], "relaxed_in": "r²SCAN+U (U = 2.4 eV on Ni and 2.3 eV on Co)", "starting_structure": "a calculated one, made by putting other elements into a structure from the Materials Project or the Crystallography Open Database and relaxing it with the learned potential PET-OMat"}, "values": {"refractive_index_at_589_nm": null, "onset_of_direct_absorption_at_1_per_μm_eV": null}, "ground_state": {"method": "r²SCAN+U", "program": "dft", "energy_above_hull_meV_per_atom": 108, "magnetic_order": "antiferromagnetic"}, "notes_on_the_results": {"notes": ["The unshifted direct gap is under 0.15 eV. The dipoles grow as one over that gap, and a shift doesn't shrink them, so the absorption near the edge can be far too high. So none of the figures in these notes is given as a value.", "Optical spectrum by independent particles, in the DFT code with r²SCAN+U, without excitons, local fields, phonons or spin–orbit coupling. Every transition is moved up by 0.49 eV, which makes the least direct gap 0.57 eV, as in HSE06. The band gap in HSE06 is 0.17 eV, and without phonons nothing is absorbed between the two.", "The transition across r²SCAN+U's least direct gap is weak: its Kane energy 2|p|²/m is 0.22 eV, as a mean over polarisations. No transition at that point up to 3.0 eV higher has a mean Kane energy of 1 eV.", "Averaged over polarisations, absorption reaches 1 per μm (10⁴ cm⁻¹) at 0.57 eV, which is 0.40 eV above the band gap of 0.17 eV, and 10 per μm at 0.86 eV. At 589 nm (2.10 eV) it is 20 per μm.", "Some polarisation reaches 1 per μm at 0.57 eV, and at 0.80 eV all of them do, a spread of 0.23 eV. The first polarisation lies along b and the last at 41° from a, 90° apart.", "Up to 8 eV, the mean ε₂ has peaks of 20 at 1.3 eV, 8.3 at 3.4 eV and 7.7 at 4.9 eV.", "With the ions held, the mean permittivity is 16.10 in the static limit, for a long-wave index of 4.01 and a birefringence of 1.403. At 589 nm the mean refractive index is 2.43 (1.28 along c, 2.35 along b and 3.38 perpendicular to the bc plane), with a birefringence of 2.100. That photon's energy lies above the direct gap, so the index there is the real part of a complex one, and can change fast with the wavelength. The mean index rises by 0.6453 from 656 to 486 nm, for an Abbe number of 2.2, which doesn't count, since the crystal absorbs at or near those wavelengths.", "Sunlight (AM1.5G) offers 69.0 mA/cm² above the band gap of 0.17 eV, of which a film 500 nm thick on a mirror, with no reflection at its front, absorbs 63.5 by direct transitions. With only the radiative loss of a perfect absorber with that gap, the film's efficiency would be 0.8%.", "The shift exceeds the gap that it corrects, so the strength of the absorption near the edge is uncertain. In a magnet one shift for all transitions is crude, and those within an ion's own shell, which colour many such crystals, are missing.", "The remaining notes are on the crystal's structure and ground state.", "The crystal's relaxation began in space group R-3m with 13 atoms in the primitive cell, and didn't keep that symmetry."], "on_the_method": {"known_error": "Our tests don't cover a spectrum that fails its checks."}}, "run_times": {"this_property": ["HSE06 single point with band energies, 2 runs (26 atoms, 30 k-points, spin-polarised): 2.9 min (bands at 7 k-points) and 5.8 min (bands at 8 k-points) on 16 vCPUs.", "PBEsol+U single point, 6 runs (26 atoms, 15 k-points, spin-polarised): 14 to 26 s each on 4 vCPUs (AMD EPYC), summing to 2.1 min.", "PBEsol+U search for the lowest filling of the orbitals (26 atoms, 15 k-points, spin-polarised, light settings): 7.5 min on 4 vCPUs (AMD EPYC).", "HSE06 single point with band energies (26 atoms, 30 k-points, bands at 8 k-points, spin-polarised): 11 min on 16 vCPUs (AMD EPYC).", "r²SCAN+U single point with independent-particle optics, 2 runs (26 atoms, 288 k-points, spin-polarised): 3.7 min (1 k-point for the optics, 70 empty bands) and 79 min (109 empty bands) on 16 vCPUs (AMD EPYC).", "Together these used 28 vCPU-hours."]}}